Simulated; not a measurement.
{"material": "amorphous Bi₂₈Te₇₂ oxide", "family": "optical oxide films and glasses", "design": {"base": "Te", "second": "Bi", "second_percent": 28, "third": null, "third_percent": 0, "fourth": null, "fourth_percent": 0}, "nominal_atomic_percent": {"Bi": 9.79, "O": 65.03, "Te": 25.17}, "method": "One cell of this glass, which learned potentials quenched from the melt and DFT then relaxed. One cell's values scatter about the glass's. Springs kept the hot anions from pairing. So fast a quench leaves more disorder than a real glass has, and the composition may really crystallise or unmix. VASP then calculated the cells in r²SCAN+rVV10 at one k-point, without spin. A cell counts as relaxed if no force is over 0.15 eV/Å. A learned potential proposes how the ions follow a strain or a field, and directions in which it slides are pinned. That can leave one cell's modulus a fifth too high. The moduli are Voigt's averages, an upper bound. Neighbours are counted within 1.32 times the cation's usual distance to its three nearest anions, and their means are over the cations. The mean bond length averages each kind of bond's median. The formation energy is from the elements' crystals and molecules, whose runs had their own cutoff and k-meshes, with no correction. The electrons' responses are plain r²SCAN's. ε∞ and the Born charges are from our DFT code, by perturbation theory on a 3×3×3 mesh, and the ions' part of κ from its r²SCAN+rVV10 forces at one k-point. For the charges and the ions' part, our DFT code first relaxed each cell's atoms and volume again, in r²SCAN+rVV10. ε∞, the other values and any relaxed structure shown are of the cells as VASP had relaxed them. The spectrum is VASP's, of independent electrons on a 2×2×2 mesh, with the empty bands raised by HSE06's shift. Tauc's line is fitted where α is 30,000 to 200,000 per cm, and no gap is given where it ends well below the cells' lowest transitions. The index is at 633 nm, from our DFT code's ε∞, with that spectrum's dispersion.", "check_against_measurements": {"summary": "Against measurements on dense films and bulk glasses of oxides and oxynitrides, this method's mean error, and its root-mean-square error in a change, were: density 1% low and 5% (45 cases); Young's modulus 18% low and 21% (29 cases); index 1% high and 3% (34 cases); dielectric constant κ 3% low and 37% (76 cases); Tauc gap 13% low and 23% (31 cases, and 1 with no value). Over amorphous materials of all sorts, they were 1% high and 2% for 50 bond lengths, and 1% high and 13% for 53 coordination numbers. No formation energy or thermal conductivity was compared. Those cases had ε∞, the Born charges and the forces from VASP, so the index and κ with our DFT code's haven't been compared with measurements.", "properties": {"density": {"bar": "met", "least_change_taken_as_resolved": "12%"}, "Young's modulus": {"bar": "missed, with an error in a change of 21% (23% among films), against a bar of 11% and 64% for predicting no change", "least_change_taken_as_resolved": "26%"}, "refractive index": {"bar": "missed, with an error in a change of 4.1% among films, against a bar of 3.5% and 19% for predicting no change", "least_change_taken_as_resolved": "7%"}, "dielectric constant κ": {"bar": "missed, with an error in a change of 37% (45% among films), against a bar of 15% and 90% for predicting no change", "least_change_taken_as_resolved": "57%"}, "Tauc gap": {"bar": "missed, with an error in a change of 23%, against a bar of 9% and 39% for predicting no change", "least_change_taken_as_resolved": "26%"}, "mean bond length": {"bar": "missed, with an error in a change of 2.7% among films, against a bar of 2% and 22% for predicting no change", "least_change_taken_as_resolved": "4%"}, "mean coordination number": {"bar": "missed, with an error in a change of 13% (15% among films), against a bar of 10% and 69% for predicting no change", "least_change_taken_as_resolved": "17%"}}}, "atoms_in_the_cell": {"Bi": 10, "O": 67, "Te": 26}, "density_g_per_cm3": 6.191, "youngs_modulus_gpa": null, "mean_coordination": 4.583, "mean_bond_length_angstrom": 2.114, "formation_energy_ev_per_atom": -1.171, "static_dielectric_constant": 22.371, "refractive_index": 2.208, "tauc_gap_ev": 3.582, "bulk_modulus_gpa": null, "shear_modulus_gpa": null, "electronic_dielectric_constant": 4.583, "hse06_gap_between_levels_at_gamma_ev": 3.551, "failures": [], "structure_from_the_learned_potential": {"cubic_cell_side_angstrom": 11.904, "positions_angstrom": {"Bi": [[10.652, 6.038, 9.428], [6.923, 11.555, 3.605], [6.478, 5.302, 7.181], [1.66, 1.237, 7.676], [3.702, 10.72, 5.003], [2.223, 4.508, 1.477], [6.146, 2.942, 1.456], [2.867, 10.465, 10.036], [0.049, 1.128, 10.782], [4.591, 8.94, 1.543]], "O": [[7.472, 10.317, 8.554], [1.955, 3.204, 11.515], [4.931, 10.143, 9.319], [8.14, 0.812, 2.07], [5.74, 7.327, 6.074], [2.928, 6.165, 0.116], [2.005, 0.246, 4.898], [3.818, 10.805, 2.76], [0.16, 5.0, 7.464], [8.37, 5.968, 9.644], [7.533, 8.683, 10.951], [6.445, 3.95, 9.004], [3.832, 3.799, 3.367], [4.449, 4.29, 0.527], [10.465, 11.13, 1.863], [3.242, 8.34, 10.558], [1.912, 9.007, 4.541], [0.907, 9.158, 9.558], [8.854, 10.574, 4.285], [1.071, 11.231, 11.672], [2.365, 4.432, 5.795], [1.314, 6.198, 9.731], [4.815, 0.851, 5.339], [9.923, 7.017, 0.015], [9.377, 7.985, 4.95], [5.542, 6.787, 1.222], [8.029, 3.898, 2.483], [6.864, 4.754, 11.69], [2.407, 3.469, 8.384], [7.849, 4.995, 5.179], [5.292, 0.561, 8.034], [2.544, 10.203, 7.012], [10.534, 11.312, 10.435], [4.396, 1.731, 11.836], [0.672, 11.722, 8.962], [9.978, 1.668, 0.089], [11.85, 1.958, 4.022], [10.27, 8.691, 10.132], [2.608, 1.219, 9.802], [9.177, 2.106, 6.86], [11.668, 0.894, 6.422], [3.972, 10.956, 0.118], [9.289, 8.35, 2.27], [6.593, 9.632, 2.61], [10.494, 4.57, 11.29], [10.297, 7.325, 7.474], [2.304, 6.157, 3.317], [11.765, 2.363, 8.476], [7.249, 2.035, 11.694], [0.439, 1.047, 1.451], [2.378, 8.526, 1.767], [9.735, 4.288, 8.261], [0.164, 7.158, 5.196], [5.463, 0.779, 2.005], [6.942, 2.292, 4.528], [2.938, 7.513, 6.398], [11.614, 9.067, 0.728], [4.461, 5.975, 7.925], [7.964, 0.954, 8.946], [11.856, 10.198, 5.928], [4.606, 8.139, 3.606], [5.12, 4.043, 5.988], [7.384, 0.247, 6.265], [6.079, 9.889, 5.229], [0.42, 6.007, 1.099], [11.64, 3.648, 1.82], [6.222, 7.485, 8.777]], "Te": [[8.411, 3.481, 4.259], [0.146, 11.902, 4.823], [11.249, 10.122, 9.096], [7.919, 4.149, 10.165], [1.315, 7.724, 3.105], [8.433, 0.61, 0.225], [8.882, 0.319, 7.453], [10.085, 9.336, 3.664], [10.393, 6.566, 5.788], [5.094, 5.891, 11.59], [10.85, 3.29, 7.1], [3.473, 2.779, 10.487], [4.539, 7.853, 7.516], [3.904, 5.026, 4.752], [6.193, 11.532, 9.446], [10.542, 5.359, 1.076], [1.314, 8.823, 6.487], [9.697, 8.89, 0.216], [3.696, 0.399, 1.425], [6.02, 1.722, 6.432], [10.927, 1.974, 2.35], [2.091, 5.171, 7.657], [6.384, 8.334, 4.217], [7.85, 8.356, 9.163], [0.399, 10.782, 1.488], [1.664, 7.404, 11.138]]}}, "structure_relaxed_by_dft": {"cubic_cell_side_angstrom": 12.023, "positions_angstrom": {"Bi": [[10.768, 6.095, 9.535], [6.984, 11.695, 3.595], [6.558, 5.394, 7.202], [1.689, 1.231, 7.794], [3.695, 10.853, 5.019], [2.248, 4.599, 1.56], [6.195, 2.95, 1.339], [2.888, 10.576, 10.201], [0.074, 1.138, 10.926], [4.606, 9.033, 1.532]], "O": [[7.479, 10.358, 8.623], [1.97, 3.225, 11.696], [4.943, 10.235, 9.439], [8.225, 0.865, 2.085], [5.743, 7.503, 6.091], [2.915, 6.253, 0.121], [2.01, 0.286, 4.895], [3.821, 10.919, 2.736], [0.204, 5.008, 7.552], [8.461, 5.985, 9.787], [7.621, 8.768, 11.01], [6.613, 3.973, 8.941], [3.779, 3.861, 3.461], [4.441, 4.406, 0.627], [10.538, 11.297, 1.766], [3.241, 8.453, 10.747], [1.963, 9.056, 4.586], [0.932, 9.275, 9.717], [8.859, 10.569, 4.271], [1.105, 11.343, 11.824], [2.413, 4.535, 5.881], [1.301, 6.339, 9.86], [4.888, 0.772, 5.435], [10.076, 7.079, 0.009], [9.509, 8.0, 4.993], [5.584, 6.916, 1.082], [7.873, 4.003, 2.631], [6.776, 4.68, 11.668], [2.461, 3.477, 8.409], [8.06, 4.848, 5.399], [5.404, 0.507, 8.13], [2.608, 10.284, 7.02], [10.692, 11.428, 10.563], [4.445, 1.802, 11.951], [0.705, 11.825, 9.084], [10.092, 1.704, 0.075], [12.017, 2.009, 4.015], [10.402, 8.801, 10.261], [2.617, 1.26, 9.961], [9.317, 2.1, 7.036], [11.846, 0.949, 6.468], [4.049, 11.113, 0.114], [9.409, 8.4, 2.294], [6.594, 9.744, 2.619], [10.699, 4.641, 11.387], [10.388, 7.35, 7.53], [2.304, 6.255, 3.335], [11.912, 2.36, 8.58], [7.381, 1.973, 11.782], [0.444, 1.069, 1.453], [2.388, 8.618, 1.811], [9.909, 4.293, 8.424], [0.174, 7.265, 5.264], [5.516, 0.767, 2.012], [6.97, 2.242, 4.644], [2.926, 7.586, 6.507], [11.702, 9.184, 0.737], [4.51, 6.054, 7.924], [8.057, 0.881, 9.069], [0.041, 10.351, 5.921], [4.649, 8.223, 3.594], [5.198, 4.147, 5.986], [7.494, 0.265, 6.355], [6.04, 10.068, 5.2], [0.414, 6.094, 1.147], [11.779, 3.706, 1.826], [6.298, 7.571, 8.808]], "Te": [[8.439, 3.406, 4.292], [0.158, 0.055, 4.863], [11.397, 10.227, 9.238], [7.978, 4.181, 10.217], [1.329, 7.823, 3.141], [8.589, 0.599, 0.258], [8.974, 0.317, 7.567], [10.142, 9.363, 3.715], [10.553, 6.606, 5.85], [5.022, 5.936, 11.672], [10.975, 3.302, 7.231], [3.461, 2.818, 10.646], [4.552, 7.927, 7.559], [3.948, 5.098, 4.817], [6.242, 11.575, 9.553], [10.685, 5.412, 1.056], [1.339, 8.944, 6.52], [9.815, 8.945, 0.193], [3.75, 0.391, 1.452], [6.08, 1.663, 6.514], [11.089, 2.027, 2.36], [2.126, 5.189, 7.732], [6.394, 8.494, 4.244], [7.899, 8.449, 9.227], [0.339, 10.901, 1.487], [1.651, 7.512, 11.276]]}}, "notes_on_the_results": {"why_null": "Values of youngs_modulus_gpa, bulk_modulus_gpa and shear_modulus_gpa that aren't known to be sound are left out."}, "run_times": ["r²SCAN response to a field in our DFT code, 8 runs (100 to 103 atoms): 35 to 46 s each on one H100.", "r²SCAN+rVV10 relaxation in our DFT code, 4 runs (100 to 103 atoms): 116 to 216 s each on 8 vCPUs (AMD EPYC, Intel Xeon).", "r²SCAN+rVV10 force constants in our DFT code, along moves proposed by the learned potential PET-MAD-S 1.6, 4 runs (100 to 103 atoms): 193 to 664 s each on 8 vCPUs (AMD EPYC, Intel Xeon)."]}